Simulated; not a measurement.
{"formula": "Cu4SBr3", "space_group": "Pmn2_1", "property": "Bader charges", "method": {"name": "r²SCAN, with Bader's analysis of the density", "program": "our DFT code", "known_error": "In our tests on over 100 crystals, our DFT code's and VASP's mean charges of an element differed by 0.01 e in the median, and by about 0.3 e at most, in perchlorates, where our DFT code's match a calculation with all the electrons."}, "notes": ["A Bader charge is not an oxidation state: in a salt it's usually smaller, and in an alloy it also counts how the atoms share the space.", "Our own script averages the atoms' charges, and gives any maximum of the density on a bond between two like atoms of a non-metal or metalloid to those atoms.", "Electrons between the atoms, as in an electride, count as an atom's unless the density has a maximum there.", "The remaining notes are on the crystal's structure and ground state.", "r²SCAN binds monovalent Cu in halides too weakly against divalent Cu and the metal, by 0.3 to 0.5 eV for each Cu atom in our tests against measurement. So it makes the real CuCl, CuBr and CuI unstable, and halides with less Cu too stable."], "values": {"mean_charges_e": {"Cu": 0.59, "S": -0.79, "Br": -0.52}, "mean_basin_volumes_Å3": {"Cu": 14.9, "S": 23.8, "Br": 29.3}}, "structure": {"cell": {"a": 7.794, "b": 6.771, "c": 6.499}, "sites": [["Cu", "2a", 0, 0.1358, 0], ["Cu", "2a", 0, 0.8379, 0.4491], ["Cu", "4b", 0.2251, 0.6833, 0.9934], ["S", "2a", 0, 0.8332, 0.1152], ["Br", "2a", 0, 0.1676, 0.6174], ["Br", "4b", 0.2492, 0.6646, 0.6145]], "relaxed_in": "r²SCAN", "starting_structure": "a calculated one from the Alexandria database"}, "ground_state": {"method": "r²SCAN", "program": "our DFT code", "energy_above_hull_meV_per_atom": 35, "magnetic_order": "none"}, "run_times": {"this_property": ["Our DFT code, r²SCAN single point with Bader charges (16 atoms, 256 k-points): 54 s on 16 vCPUs (Intel Xeon)."]}}